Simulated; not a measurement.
{"formula": "BaI2", "space_group": "P-62m", "property": "phonon spectrum", "method": {"name": "harmonic phonons by finite displacements in r²SCAN+rVV10", "program": "The DFT code for the forces and phonopy 4.13 for the interpolation, with our own scripts for the force constants and sums", "known_error": "In our tests of r²SCAN on insulators without moments, the highest optical frequency at Γ, without any longitudinal shift, was typically 1.3% from the measured one (91 crystals) and the entropy at 298 K 1.2% (62), with nine in ten within about 6 and 4%, but one soft polar mode was 30% too low."}, "notes": ["The force constants are from frozen waves at 4 distinct wavevectors, on a superlattice that is at least 10 Å across.", "The LO–TO splitting is from Born charges and ε∞ found by perturbation theory with r²SCAN.", "The optical frequencies at Γ are without the shift of the longitudinal modes.", "The sums over the modes are given whether or not the crystal survives to each temperature, and leave out anharmonicity and thermal expansion.", "An instability between the calculated wavevectors could be missed, as could a weak one to a uniform strain.", "The Debye temperature is that of a Debye spectrum with the same mean frequency, and can lie far from the usual one, which rests on the sound waves.", "The dispersion's lines are in the reciprocal axes of the conventional cell, and run from Γ up to the wave that doubles the primitive cell. A point with * is interpolated, which is least sure for the lowest branches, and can make a real mode imaginary. At ζ = 0 the longitudinal modes have their shift for that direction.", "The values leave out spin–orbit coupling.", "The remaining notes are on the crystal's structure and ground state.", "The gap of a halide in r²SCAN+rVV10 is typically 25 to 35% too narrow, by our tests.", "With spin–orbit coupling a gap in r²SCAN+rVV10 is usually too narrow, so it needn't be nearer the real one than the gap without."], "structure": {"cell": {"a": 9.151, "c": 5.142}, "sites": [["Ba", "1a", 0, 0, 0], ["Ba", "2d", "1/3", "2/3", 0.5], ["I", "3f", 0.4072, 0, 0], ["I", "3g", 0.7431, 0, 0.5]], "relaxed_in": "r²SCAN+rVV10", "starting_structure": "a calculated one from the Materials Project"}, "values": {"has_imaginary_modes": false, "highest_frequency_cm-1": 130, "optical_frequencies_at_gamma_cm-1": [37, 39, 48, 48, 48, 61, 61, 63, 65, 65, 71, 74, 74, 76, 76, 83, 83, 87, 101, 101, 107, 107, 108, 112], "highest_longitudinal_frequency_at_gamma_cm-1": 130, "frequencies_at_zone_boundary_cm-1": {"A": [24, 24, 36, 36, 49, 52, 52, 52, 52, 56, 63, 63, 68, 68, 68, 69, 71, 80, 83, 86, 98, 98, 100, 100, 107, 107, 124], "L": [27, 29, 36, 44, 47, 47, 49, 51, 51, 54, 56, 58, 58, 66, 68, 69, 76, 91, 93, 93, 95, 97, 98, 99, 104, 105, 122], "M": [28, 30, 31, 32, 38, 39, 48, 52, 54, 56, 57, 57, 65, 66, 69, 71, 79, 82, 82, 94, 98, 101, 106, 106, 111, 116, 125]}, "dispersion_cm-1": {"(ζ, 0, 0)": {"ζ = 0": [0, 0, 0, 37, 39, 48, 48, 53, 61, 61, 63, 65, 65, 71, 74, 76, 76, 82, 83, 84, 87, 101, 106, 107, 108, 112, 130], "ζ = 1/4*": [16, 17, 28, 37, 38, 40, 51, 54, 54, 57, 59, 59, 66, 68, 73, 78, 78, 80, 81, 89, 96, 100, 105, 106, 111, 112, 128], "ζ = 1/2": [28, 30, 31, 32, 38, 39, 48, 52, 54, 56, 57, 57, 65, 66, 69, 71, 79, 82, 82, 94, 98, 101, 106, 106, 111, 116, 125]}, "(ζ, ζ, 0)": {"ζ = 0": [0, 0, 0, 37, 39, 48, 48, 53, 61, 61, 63, 65, 65, 71, 74, 76, 76, 82, 83, 84, 87, 101, 106, 107, 108, 112, 130], "ζ = 1/3*": [21, 33, 33, 33, 33, 36, 50, 54, 54, 56, 56, 63, 64, 66, 66, 77, 77, 81, 81, 87, 98, 105, 105, 111, 113, 113, 124], "ζ = 1/2": [28, 30, 31, 32, 38, 39, 48, 52, 54, 56, 57, 57, 65, 66, 69, 71, 79, 82, 82, 94, 98, 101, 106, 106, 111, 116, 125]}, "(0, 0, ζ)": {"ζ = 0": [0, 0, 0, 39, 47, 48, 48, 48, 61, 61, 63, 65, 65, 74, 74, 76, 76, 83, 83, 87, 89, 101, 101, 107, 107, 108, 128], "ζ = 1/4*": [25, 25, 40, 43, 43, 45, 48, 48, 51, 59, 59, 60, 68, 68, 68, 75, 75, 84, 84, 93, 93, 99, 99, 102, 107, 107, 126], "ζ = 1/2": [24, 24, 36, 36, 49, 52, 52, 52, 52, 56, 63, 63, 68, 68, 68, 69, 71, 80, 83, 86, 98, 98, 100, 100, 107, 107, 124]}}, "density_of_states": {"bin_width_cm-1": 10, "percent_of_modes": [0, 1, 6, 8, 11, 17, 12, 9, 8, 11, 11, 4, 3]}, "mean_frequency_cm-1": 70, "mean_frequency_by_element_cm-1": {"Ba": 71, "I": 69}, "debye_temperature_of_the_mean_frequency_K": 134, "widest_gap_cm-1": 0, "zero_point_energy_meV_per_atom": 13.0, "vibrational_free_energy_meV_per_atom": {"50 K": 10, "100 K": -1, "200 K": -39, "298 K": -90, "600 K": -290, "1000 K": -616}, "vibrational_entropy_J_per_K_mol_atoms": {"50 K": 13.8, "100 K": 28.1, "200 K": 44.5, "298 K": 54.3, "600 K": 71.7, "1000 K": 84.4}, "isochoric_heat_capacity_J_per_K_mol_atoms": {"50 K": 17.8, "100 K": 22.7, "200 K": 24.4, "298 K": 24.7, "600 K": 24.9, "1000 K": 24.9}, "isochoric_specific_heat_at_298_K_J_per_g_K": 0.189, "mean_on_site_force_constant_N_per_m": {"Ba": 48, "I": 41}, "rms_displacement_along_one_axis_at_298_K_Å": {"Ba": 0.144, "I": 0.148}, "rms_displacement_along_one_axis_at_0_K_Å": {"Ba": 0.046, "I": 0.048}, "rms_displacement_by_axis_at_298_K_Å": {"Ba": {"c": 0.149, "perpendicular to c": 0.142}, "I": {"c": 0.149, "perpendicular to c": 0.147}}}, "measured": ["Measured on BaI2 (Pnma): heat capacity 77.49 J/(mol K), or 25.83 J/(K·mol of atoms) (298 K, low-temperature calorimetry).", "Measured on BaI2 (Pnma): heat capacity 77.49 J/(mol K) (298 K, low-temperature calorimetry).", "Measured on BaI2 (Pnma): standard entropy 167 J/(mol K), or 55.7 J/(K·mol of atoms) (298 K).", "Measured on BaI2 (Pnma): standard entropy 165.2 J/(mol K) (298 K).", "Measured on BaI2 (Pnma): standard entropy 55.05 J/(K·mol of atoms) (298 K)."], "ground_state": {"method": "r²SCAN+rVV10", "program": "dft", "energy_above_hull_meV_per_atom": 0, "magnetic_order": "none"}, "notes_on_the_results": {"notes": ["The zone's boundary is listed only where a wave doubles the cell. The softest mode there has 78% of its kinetic energy on I and 22% on Ba. Ba moves furthest.", "The spectrum has no gap wider than 6 cm⁻¹."]}, "run_times": {"this_property": ["r²SCAN+rVV10 single point (9 atoms, 72 k-points): 19 s on 4 vCPUs (AMD EPYC).", "r²SCAN+rVV10 single point, 28 runs: from 10 s (9 atoms, 72 k-points) to 29 s (18 atoms, 36 k-points) on 16 vCPUs (AMD EPYC), summing to 8.4 min.", "r²SCAN DFPT permittivity and Born charges with their ground state (9 atoms, 45 k-points, further k-points of its own for the field's response): 16 s on 16 vCPUs (AMD EPYC).", "phonopy, phonon spectrum and thermal properties from given force constants (9 atoms): 2 s on 4 vCPUs (AMD EPYC).", "phonopy, phonon density of states from given force constants (9 atoms): 1 s on 4 vCPUs (AMD EPYC).", "phonopy, phonon dispersion from given force constants (9 atoms): 2 s on 4 vCPUs (AMD EPYC).", "Together these used 2.3 vCPU-hours."]}}